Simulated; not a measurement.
{"formula": "Rb2BaFeO4", "space_group": "I-4", "property": "altermagnetism and spin splitting", "method": {"name": "r²SCAN+U (U = 2.5 eV on Fe)", "program": "dft", "known_error": "Its classing of a given order agreed with a second analysis for all 137 antiferromagnets in our tests, so it is as sure as the calculated order and structure."}, "notes": ["These values belong to the calculated collinear order, which may well not be the real one, and another order would have others.", "In the calculated order, spins are opposed in half of the Fe–Fe pairs at 5.94 Å and in half at 6.38 Å. The real crystal's pattern can be another.", "The remaining notes are on the crystal's structure and ground state.", "In our tests on oxides, the gap in r²SCAN with a U missed measured ones by 0.5 eV on average, and was about as often too wide as too narrow.", "r²SCAN+U can choose the wrong magnetic order, or give one to a crystal that really has none."], "values": {"is_altermagnet": false, "largest_spin_moment_within_a_sphere_μB": 3.07}, "structure": {"cell": {"a": 6.383, "c": 7.731}, "sites": [["Rb", "2a", 0, 0, 0], ["Rb", "2c", 0, 0.5, 0.25], ["Ba", "2b", 0, 0, 0.5], ["Fe", "2d", 0, 0.5, 0.75], ["O", "8g", 0.17, 0.3005, 0.6629]], "relaxed_in": "r²SCAN+U (U = 2.5 eV on Fe)", "starting_structure": "a calculated one from the Alexandria database"}, "ground_state": {"method": "r²SCAN+U", "program": "dft", "energy_above_hull_meV_per_atom": 68, "magnetic_order": "antiferromagnetic"}, "notes_on_the_results": {"notes": ["It isn't an altermagnet, since a translation takes one spin's atoms to the other's, which makes the two spins' bands the same at every k-point. None of the orders that were searched is one."]}}